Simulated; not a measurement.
{"formula": "ScPSe3S", "space_group": "P-1", "property": "doping limits", "method": {"name": "r²SCAN+rVV10 supercells of the charged native defects, at one k-point, corrected for their size, and set against HSE06's band edges", "program": "VASP 6.6.1, with our DFT code for the band edges and the permittivity, and pydefect 0.10.1 for the correction", "known_error": "Where two crystals' limits differed by 0.75 eV or more, the one with the lower value had reached the higher measured carrier density in 26 of 26 p-type pairs, mostly against three oxides, and 36 of 47 n-type ones, and in wide gaps the limits can be too hopeful by 0.7 eV or more."}, "notes": ["A limit is the Fermi level at which the first of these native defects costs nothing, and says nothing of whether a dopant dissolves or is shallow.", "The remaining notes are on the crystal's structure and ground state.", "The gap in r²SCAN+rVV10 is typically 20 to 30% too narrow, by our tests."], "structure": {"cell": {"a": 6.499, "b": 6.728, "c": 6.955, "alpha": 84.63, "beta": 89.45, "gamma": 78.54}, "sites": [["Sc", "2i", 0.2114, 0.1869, 0.0653], ["P", "2i", 0.3133, 0.7764, 0.8094], ["Se", "2i", 0.0642, 0.0531, 0.7401], ["Se", "2i", 0.119, 0.5439, 0.787], ["Se", "2i", 0.4127, 0.2636, 0.374], ["S", "2i", 0.4138, 0.7886, 0.0874]], "relaxed_in": "r²SCAN+rVV10", "starting_structure": "a calculated one from the Open Quantum Materials Database"}, "values": {"host_band_gap_eV": 2.0, "p_type_limit_above_valence_band_eV": null, "n_type_limit_below_conduction_band_eV": 0.01, "growth_for_these_limits": "the only one that competing phases leave"}, "ground_state": {"method": "r²SCAN+rVV10", "program": "our DFT code", "energy_above_hull_meV_per_atom": 5, "magnetic_order": "none"}, "notes_on_the_results": {"notes": ["The limits are from vacancies of Sc, P, Se and S; the vacancy of a whole PSe₃S ion; interstitial Sc, P, Se and S; the antisites S on Sc, S on P, Se on Sc, Se on P, Sc on S, Sc on Se, P on Sc, Sc on P, P on S and P on Se. Net charges are in brackets, with any spin. With its electrons paired, each is taken at its usual charges, or, if it has none, at growing charges of both signs, up to one that is too great for it, and beyond 4 only as far as its ions' full charges lead. Unpaired electrons are tried where one of those states has a level for them. A listed state needn't be the defect's stable one anywhere in the gap, and at a high charge may include carriers that the host traps beside it. No molecular ion was calculated as an interstitial. The supercell has 48 atoms, and its images lie 10.5 Å apart. There, at one mean-value k-point, away from Γ, VASP relaxed 114 defect structures with PBEsol, and then, with r²SCAN+rVV10, each defect's best at each charge that it held. A relaxation stops, often at its first step in the second functional, once it is predicted to gain under 4 meV more in the first or 8 meV in the second, and that gain is counted. One that runs out of steps may have up to 50 meV left. The size correction (after Kumagai and Oba) uses a static permittivity of 5.7 to 13.4 by axis.", "Aligned by the mean electrostatic potential, HSE06's valence-band top lies 0.27 eV below r²SCAN+rVV10's, and its conduction-band bottom 0.31 eV above r²SCAN+rVV10's, whose gap is 1.42 eV with the supercell's settings. The chemical potentials are bounded by the crystal's competing phases, calculated in our DFT code with r²SCAN+rVV10 at 0 K. Any lower form of its own formula is ignored. These energies put the crystal 5 meV per atom above its competing phases of other formulas, which is within the functional's error, so it is taken as level with them, which narrows the chemical potentials' range or fixes them.", "p-type limit: not settled, since the whole cell rearranged around one form of interstitial P (5+) and one form of Sc on Se (5+), which might pin first. The structures that did settle put it at −0.12 eV or more, counted from the valence-band top into the gap. Only with the Fermi level at that value would the Se vacancy (2+) cost nothing. This is with chemical potentials, counted from the elements at 0 K, of −4.98 eV for Sc, −0.16 eV for P, −0.01 eV for Se and −0.37 eV for S, in equilibrium with solid ScPSe₄ (structure by analogy), solid P₂Se₇ (structure by analogy), solid P₂Se₃ (structure by analogy) and solid Sc₂S₃ from the Materials Project. The limit depends on how stable solid P₂Se₇ and solid P₂Se₃ really are, for which only a predicted structure was used.", "In that growth, with the Fermi level at the valence-band top, the formation energies, in the order in which the donors would pin it, are 0.25 eV for the Se vacancy (2+), 0.45 eV for interstitial Sc (3+), 0.50 eV for interstitial P (3+), 0.49 eV for the S vacancy (2+), 0.75 eV for Se on Sc (3+), 0.51 eV for P on Sc (2+), 0.83 eV for P on Sc (3+, spin 1/2), 0.80 eV for interstitial P (2+, spin 1/2), 0.40 eV for the Se vacancy (+, spin 1/2), 1.64 eV for Sc on Se (4+, spin 1/2), 1.28 eV for Sc on S (3+), 2.24 eV for Sc on Se (5+), 0.48 eV for Se on Sc (+), 2.43 eV for interstitial P (5+), 1.03 eV for interstitial Sc (2+, spin 1/2), 1.56 eV for Sc on Se (3+), 1.64 eV for S on Sc (3+), 0.57 eV for P on Sc (+, spin 1/2), 1.18 eV for Se on P (2+, spin 1/2), 1.80 eV for the PSe₃S vacancy (3+), 0.68 eV for the S vacancy (+, spin 1/2), 1.53 eV for S on Sc (2+, spin 1/2), 1.59 eV for S on P (2+, spin 1/2), 2.19 eV for Sc on Se (2+, spin 1/2), 1.26 eV for Se on P (+), 1.57 eV for S on Sc (+), 1.57 eV for S on P (+), 3.24 eV for the PSe₃S vacancy (2+, spin 1/2) and 2.68 eV for Sc on Se (+). Where a defect costs more at a greater charge, by these energies it never takes that charge with the Fermi level in the gap. For Sc on S (+) and Sc on S (5+) there is only a rough estimate from PBEsol, by which each would pin the Fermi level later. Around the Se vacancy (2+), its nearest P (at first 2.21 Å away) moves about 0.4 Å outwards.", "n-type limit: 0.01 eV, counted from the conduction-band bottom into the gap. With the Fermi level there, the Sc vacancy (3−) costs nothing. By HSE06's edges that is too near the edge to tell whether n-type doping is hindered. This is in the same growth. The limit depends on how stable solid ScPSe₄, solid P₂Se₇ and solid P₂Se₃ really are, for which only a predicted structure was used.", "In that growth, with the Fermi level at the conduction-band bottom, the formation energies, in the order in which the acceptors would pin it, are −0.03 eV for the Sc vacancy (3−), 0.40 eV for the Sc vacancy (2−, spin 1/2), 0.63 eV for the Se vacancy (2−), 0.34 eV for Se on Sc (−), 0.82 eV for interstitial Se (2−), 1.39 eV for S on Sc (3−), 1.05 eV for interstitial S (2−), 1.19 eV for Sc on P (2−), 1.43 eV for S on Sc (2−, spin 1/2), 3.77 eV for the P vacancy (5−), 0.83 eV for S on Sc (−), 0.91 eV for P on Se (−), 0.96 eV for P on S (−), 0.97 eV for the Se vacancy (−, spin 1/2), 1.19 eV for interstitial Se (−, spin 1/2), 1.42 eV for interstitial S (−, spin 1/2), 1.96 eV for Sc on P (−, spin 1/2), 3.13 eV for Sc on Se (−) and 3.71 eV for Sc on S (−). Where a defect costs more at a greater charge, by these energies it never takes that charge with the Fermi level in the gap. For S on Sc (5−) and Sc on Se (3−) there is only a rough estimate from PBEsol, by which each would pin the Fermi level later. Around the Sc vacancy (3−), its 5 nearest Se (at first 2.67 to 2.91 Å away) move by up to 0.3 Å outwards and 0.1 Å inwards, and its 2 nearest S (at first 2.68 to 2.73 Å away) move about 0.15 Å outwards.", "Interstitial P (4+) is left out, since it doesn't hold that charge here, and takes electrons from the valence band or from distant atoms. The S vacancy (2−), the S vacancy (−), the P vacancy (4−), Se on Sc (3−), Se on Sc (2−), Sc on S (3−) and Sc on S (2−) are left out, since each doesn't hold that charge here, and gives electrons to the conduction band or to distant atoms. Whether a defect holds a charge was tested only in PBEsol or r²SCAN, so a state that is left out might be held with the Fermi level between r²SCAN's band edge and HSE06's. The n-type limit lies beyond r²SCAN's own band edge, so such a state could pin the Fermi level sooner. A hole or an electron in a wide orbital that is made of a band's own states is taken to move with that band's edge from r²SCAN to HSE06. The formation energies above include that change, which is 0.31 eV for the PSe₃S vacancy (2+, spin 1/2), 0.31 eV for Sc on Se (2+, spin 1/2), 0.31 eV for interstitial S (−, spin 1/2), 0.31 eV for interstitial Se (−, spin 1/2) and 0.31 eV for S on Sc (2−, spin 1/2)."]}, "run_times": {"this_property": ["Our DFT code, r²SCAN single point (12 atoms, 36 k-points): 13 s on 4 vCPUs (AMD EPYC).", "Our DFT code, r²SCAN single point (12 atoms, 144 k-points): 13 s on 16 vCPUs (AMD EPYC).", "Our DFT code, r²SCAN single point with band energies (12 atoms, 36 k-points, bands at 101 k-points): 11 s on 16 vCPUs (AMD EPYC).", "Our DFT code, r²SCAN single point with band energies (12 atoms, 36 k-points, bands at 22 k-points): 18 s on 4 vCPUs (AMD EPYC).", "Our DFT code, HSE06 single point with band energies (12 atoms, 60 k-points, bands at 2 k-points): 2.8 min on 32 vCPUs (Intel Xeon).", "Our DFT code, r²SCAN single point with band energies (12 atoms, 72 k-points, bands at 4 k-points): 15 s on 4 vCPUs (AMD EPYC).", "Our DFT code, r²SCAN DFPT Γ-point phonons, permittivity and Born charges with their ground state (12 atoms, 60 k-points, further k-points of its own for the field's response): 69 s on 16 vCPUs (AMD EPYC).", "pydefect, finite-size charge corrections, 162 runs: 2 to 3 s each on 4 vCPUs (AMD EPYC), summing to 5.6 min.", "Its runs, timed or not, include those on the perfect crystal, and any on an element, but not those behind its hull of competing phases."]}}